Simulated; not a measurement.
{"formula": "C10H14N2NiO6", "space_group": "P2_1", "property": "band gap", "method": {"name": "HSE06, without phonons or spin–orbit coupling", "program": "dft", "known_error": "In our tests on 44 magnetic insulators of 3d metals, HSE06 missed the measured gap, mostly an edge of absorption, by 0.7 eV on average, and was usually too wide."}, "notes": ["Excitations within a partly filled d shell can absorb light far below this gap.", "Coordinates of k are in the reciprocal axes of the conventional cell.", "The remaining notes are on the crystal's structure and ground state.", "r²SCAN+rVV10 can choose the wrong magnetic order, or give one to a crystal that really has none."], "values": {"band_gap_eV": 4.15, "gap_type": "indirect", "valence_top_at": "zone-boundary point k = (0, 0.5, 0)", "conduction_bottom_at": "zone-boundary point k = (0.5, 0.5, 0)", "least_direct_gap_eV": 4.19, "least_direct_gap_at": "zone-boundary point k = (0.5, 0.5, 0)"}, "structure": {"cell": {"a": 5.913, "b": 11.79, "c": 9.178, "beta": 96.79}, "sites": [["N", "2a", 0.0263, 0, 0.1958], ["N", "2a", 0.0669, 0.032, 0.7519], ["H", "2a", 0.0449, 0.6649, 0.7429], ["H", "2a", 0.0603, 0.2762, 0.7388], ["H", "2a", 0.1365, 0.4724, 0.7973], ["H", "2a", 0.1892, 0.723, 0.2014], ["H", "2a", 0.2462, 0.1313, 0.2742], ["H", "2a", 0.2406, 0.4519, 0.3028], ["H", "2a", 0.248, 0.4837, 0.5713], ["H", "2a", 0.2413, 0.8998, 0.3478], ["H", "2a", 0.3178, 0.6473, -0.0122], ["H", "2a", 0.3773, 0.1135, 0.7861], ["H", "2a", 0.3993, 0.1515, 0.5225], ["H", "2a", 0.3844, 0.8234, 0.8987], ["H", "2a", 0.4278, 0.2322, 0.098], ["H", "2a", 0.4024, 0.5258, 0.03], ["Ni", "2a", 0.0392, 0.0242, 0.9711], ["C", "2a", 0.0641, 0.2828, 0.9666], ["C", "2a", 0.0664, 0.7923, 0.1861], ["C", "2a", 0.0747, 0.0731, 0.4527], ["C", "2a", 0.079, 0.0985, 0.2921], ["C", "2a", 0.1033, 0.4963, 0.347], ["C", "2a", 0.1063, 0.5151, 0.4962], ["C", "2a", 0.184, 0.9046, 0.23], ["C", "2a", 0.243, 0.0856, 0.7034], ["C", "2a", 0.2532, 0.1071, 0.5559], ["C", "2a", 0.3971, 0.9202, 0.1526], ["O", "2a", 0.0885, 0.3652, 0.0535], ["O", "2a", 0.1581, 0.188, 0.001], ["O", "2a", 0.2909, 0.5833, 0.0538], ["O", "2a", 0.3636, 0.962, 0.0222], ["O", "2a", 0.4096, 0.7453, 0.871], ["O", "2a", 0.416, 0.39, 0.7851]], "relaxed_in": "r²SCAN+rVV10", "starting_structure": "a measured one from the Crystallography Open Database"}, "ground_state": {"method": "r²SCAN+rVV10", "program": "dft", "energy_above_hull_meV_per_atom": 136, "band_gap_eV": 2.63, "magnetic_order": "antiferromagnetic"}, "run_times": {"this_property": ["HSE06 single point with band energies (66 atoms, 12 k-points, bands at 6 k-points, spin-polarised): 78 s on 32 vCPUs (AMD EPYC)."]}}